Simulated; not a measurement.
{"formula": "CsPaV2O8", "space_group": "P-3m1", "property": "spin–orbit splittings at the band edges", "method": {"name": "r²SCAN with spin–orbit coupling", "program": "dft", "known_error": "In our tests on 11 semiconductors with no atom heavier than tellurium, r²SCAN's split-off energies were typically 5% under the measured ones (in Carrier and Wei, arXiv:cond-mat/0403409), while its gaps are usually too narrow, and its spin splittings have had only one test against measurement (Sakano et al., arXiv:1205.3005)."}, "notes": ["The bands, and so the gap, were made self-consistent with spin–orbit coupling, with no atom moved.", "The crystal has an inversion, which with time reversal keeps every level twofold, so no band's spins are split.", "The remaining notes are on the crystal's structure and ground state.", "Few compounds of Pa have been made, so a missing competing phase is likelier than usual.", "Where empty 5f levels set the gap, that in r²SCAN can be far narrower than a hybrid functional's, and we haven't tested it against measurement."], "structure": {"cell": {"a": 5.853, "c": 8.305}, "sites": [["Cs", "1a", 0, 0, 0], ["Pa", "1b", 0, 0, 0.5], ["V", "2d", "1/3", "2/3", 0.2751], ["O", "2d", "1/3", "2/3", 0.0811], ["O", "6i", 0.1704, 0.8296, 0.3439]], "relaxed_in": "r²SCAN", "starting_structure": "a calculated one from the Alexandria database"}, "values": {"r²SCAN_gap_without_the_coupling_eV": 3.51, "r²SCAN_gap_with_the_coupling_eV": 3.43, "valence_top_at": "Γ", "conduction_bottom_at": "A", "valence_spin_splitting_meV": 0, "valence_spin_splitting_coefficient_α_eV_Å": 0, "conduction_spin_splitting_meV": 0, "conduction_spin_splitting_coefficient_α_eV_Å": 0}, "ground_state": {"method": "r²SCAN", "program": "dft", "energy_above_hull_meV_per_atom": 0, "magnetic_order": "none"}, "notes_on_the_results": {"notes": ["Without the coupling, neither edge is a threefold level that lies clear of the other bands, so no split-off energy is given."]}, "run_times": {"this_property": ["r²SCAN+SOC single point with band energies (12 atoms, 48 k-points, with a search for the band edges over many further k-points): 5 s on 16 vCPUs (AMD EPYC)."]}}